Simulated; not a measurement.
{"material": "amorphous SiO₂/largely crystalline HfO₂ with an oxide layer of 50% Ce and 50% Zr", "family": "dipole layers between amorphous silica and largely crystalline hafnia", "design": {"dopant": "Ce", "codopant": "Zr", "share": 50}, "added_cations_1e14_per_cm2": {"Ce": 3.63, "Zr": 3.63}, "method": "Learned potentials made this structure. NEP89 quenched the two films, and PET-MAD relaxed them, and then, with every mass set to 25 u, melted the middle of the stack at 5000 K, held it at 3200 K for 4.5 ps, cooled it to 1400 K in 9 ps and then to 100 K, and relaxed it. r²SCAN at 500 eV (PAW, Γ point, dipole correction) then relaxed it for up to 12 steps, towards 0.12 eV/Å. Atoms tagged 0 stayed where the potentials put them, and those tagged 2 moved as one body. The undoped stacks' and crystalline oxides' values were calculated beforehand in the DFT code, with the same PAW files. A threshold shift is the vacuum step of a blank, which is the same stack with a layer of HfO₂, less this stack's.", "check_against_measurements": "This method missed its check: for six elements, differences between mean shifts were 0.32 V off, where 0.25 was allowed and predicting no change gives 0.44. That supports a large change's direction, and not its size. The other quantities are unchecked. No measured shift was compared for Ce. No measured shift was compared for Zr.", "limits": "There is no silicon channel, gate metal or fixed charge, and the layer was put at the interface by hand. The potentials have no explicit long-range electrostatics. PET-MAD's energies favour large dipoles more than r²SCAN's do, so it probably exaggerates differences between layers. The slab's free faces can set its gap. The melt's height is fixed by an assumed volume for each oxide, which the added thickness mostly repeats.", "note": "This is one small glass. Its step scatters from glass to glass by 0.6 to 1.2 V, depending on the layer, so only the mean of many is a prediction. A state's shares are as the DFT code divides it among the atoms, and another division would give other shares.", "zero_of_the_shifts": "The blank only adds HfO₂ to HfO₂, which should shift nothing, yet its vacuum step lies 0.26 ± 0.05 V from that of the stack with no layer, for an unknown cause. So the zero of these shifts is unsure by about that much, and those from the blank were mostly more negative than the measured ones.", "threshold_shift_of_all_cells_V": {"mean": -0.404, "standard_error": 0.06, "cells": 124, "mean_from_the_stack_with_no_layer": -0.144}, "r2SCAN": {"vacuum_step_hafnia_less_silica_eV": -2.057, "slab_gap_eV": 1.679, "highest_filled_state_shares": {"O": 0.95, "Si": 0.04, "Hf": 0.0, "Zr": 0.0, "Ce": 0.02}, "lowest_empty_state_shares": {"O": 0.04, "Si": 0.0, "Hf": 0.0, "Zr": 0.0, "Ce": 0.96}, "threshold_shift_V": 0.355, "largest_force_left_eV_per_angstrom": 0.096, "dopants": {"Ce": {"effective_coordination_number": 4.64, "oxygen_bond_angstrom": 2.211, "share_of_its_oxygens_on_Si": 0.65, "share_of_its_oxygens_on_Hf": 0.25}, "Zr": {"effective_coordination_number": 5.08, "oxygen_bond_angstrom": 2.066, "share_of_its_oxygens_on_Si": 0.29, "share_of_its_oxygens_on_Hf": 0.62}}, "Si_O_Si_bridges": 40, "oxygens_on_one_Si": 16, "O_O_bonds": 0}, "structure_from_the_learned_potentials": {"cell_angstrom": [10.5, 10.5, 29.0], "elements": "O O O O O Si Si Si Si O Si Si O O O O O O O O Si Si O O Si Si O O O O Si O O Si Si O O Si O O Si Si Si Si O Si O O O O O O Si Si O O O Si O O O O O Si O O O O O Si O O Hf O Hf Hf Hf Hf O O O O O O O O O O O Hf O O O O O O O O O O O O O O Hf Hf Hf O O O O O Hf Hf Hf O O O O O Hf Hf Hf Hf Hf Hf O Hf O Hf Hf O O O O O Hf Hf O O Hf O O O O Zr Zr Ce O O O Ce O Zr O O Ce O O O O Zr O O O O Ce O", "tags": "011010011110010011100101011000111100001111111011100001110000000000111001221111211121211221222121121212211212212121211212122122221122111121222112111111111111111111111111", "positions_angstrom": [[1.5, 6.109, 8.422], [0.454, 1.232, 11.468], [9.928, 9.337, 11.681], [9.453, 1.032, 5.095], [7.649, 8.005, 11.091], [4.208, 8.184, 6.1], [9.647, 2.476, 5.89], [10.04, 5.442, 13.001], [8.751, 1.362, 16.538], [4.456, 9.385, 10.838], [6.986, 4.321, 9.346], [3.072, 6.487, 8.288], [7.533, 4.379, 7.791], [10.042, 4.377, 11.751], [8.498, 3.562, 5.476], [2.8, 2.696, 7.414], [2.333, 1.45, 9.734], [0.433, 3.169, 9.703], [5.276, 6.711, 13.597], [9.347, 2.106, 7.453], [7.524, 4.675, 6.204], [9.738, 4.132, 10.165], [7.769, 8.031, 7.533], [4.398, 2.005, 11.807], [6.704, 9.218, 7.563], [0.017, 6.65, 8.721], [2.778, 10.485, 15.521], [3.265, 4.152, 5.329], [8.193, 6.123, 5.82], [9.105, 8.671, 5.293], [1.367, 2.293, 10.686], [4.366, 4.325, 12.967], [9.269, 0.454, 9.577], [5.869, 2.279, 11.131], [9.963, 10.041, 5.606], [0.976, 9.902, 5.087], [5.645, 8.907, 6.378], [2.952, 1.328, 8.278], [6.229, 0.848, 10.457], [1.262, 3.42, 16.228], [4.846, 5.236, 14.26], [9.257, 7.935, 11.24], [9.652, 0.315, 11.147], [3.454, 3.019, 12.661], [9.673, 5.356, 9.151], [2.338, 2.895, 5.857], [8.468, 0.881, 12.057], [3.78, 6.712, 9.746], [6.585, 5.799, 9.844], [3.351, 7.867, 7.453], [0.69, 3.065, 5.725], [9.98, 10.101, 7.228], [4.397, 5.188, 5.968], [5.147, 10.364, 9.762], [5.938, 9.13, 8.974], [4.734, 2.422, 16.391], [5.934, 4.643, 5.765], [2.359, 10.478, 5.702], [3.961, 5.355, 7.536], [3.424, 9.337, 5.28], [2.252, 0.192, 7.334], [2.692, 1.472, 5.107], [4.458, 0.77, 8.542], [8.807, 7.499, 6.426], [10.143, 7.243, 7.29], [4.354, 6.725, 5.353], [10.186, 7.675, 9.903], [8.239, 3.556, 10.119], [5.786, 3.334, 9.874], [9.003, 0.622, 8.01], [7.481, 0.161, 7.58], [5.627, 9.792, 13.846], [3.928, 5.067, 23.485], [5.078, 3.316, 23.909], [8.216, 8.572, 19.762], [5.388, 6.868, 18.448], [3.161, 8.818, 16.56], [0.368, 3.312, 18.104], [10.328, 3.325, 23.913], [9.64, 4.745, 18.892], [1.484, 6.936, 20.109], [10.126, 5.978, 16.615], [2.636, 3.323, 23.86], [9.625, 6.863, 12.403], [5.399, 5.067, 22.095], [9.768, 8.514, 18.313], [3.986, 6.836, 19.969], [5.398, 8.568, 22.093], [10.325, 10.324, 23.908], [5.361, 3.455, 17.914], [7.883, 10.323, 23.859], [7.925, 8.572, 21.901], [5.4, 1.57, 22.09], [4.818, 7.41, 16.336], [2.634, 10.32, 23.856], [6.135, 4.716, 15.144], [0.896, 5.467, 13.84], [2.678, 1.575, 21.901], [4.035, 3.191, 19.465], [2.676, 8.574, 21.896], [6.772, 10.247, 20.229], [5.076, 10.319, 23.906], [5.073, 6.817, 23.908], [7.763, 1.331, 15.242], [5.725, 10.228, 18.393], [1.264, 10.325, 22.383], [2.756, 1.626, 19.795], [7.927, 5.071, 21.904], [10.324, 6.821, 23.909], [1.513, 10.352, 20.269], [7.882, 6.826, 23.859], [4.062, 0.111, 19.613], [6.517, 3.319, 22.384], [7.978, 1.453, 19.746], [1.267, 3.326, 22.385], [0.034, 1.87, 14.093], [1.813, 9.074, 18.105], [7.928, 1.574, 21.902], [7.14, 3.336, 20.254], [7.886, 3.323, 23.86], [2.915, 5.073, 19.667], [3.926, 8.568, 23.482], [9.177, 8.572, 23.487], [7.932, 5.146, 19.834], [6.513, 6.819, 22.384], [9.18, 5.071, 23.488], [2.632, 6.824, 23.852], [3.932, 1.569, 23.484], [4.276, 8.622, 18.352], [0.079, 6.644, 18.564], [6.515, 10.32, 22.383], [0.148, 8.574, 22.097], [6.65, 6.747, 20.203], [1.542, 3.409, 20.161], [9.19, 6.813, 20.055], [4.263, 5.201, 18.081], [9.18, 1.574, 23.488], [2.859, 8.679, 19.813], [0.15, 1.578, 22.097], [2.677, 5.069, 21.899], [1.262, 6.823, 22.38], [9.034, 2.967, 16.864], [1.677, 1.556, 18.117], [0.148, 5.073, 22.095], [1.601, 5.176, 18.126], [6.007, 8.114, 14.93], [1.48, 1.618, 15.355], [8.63, 2.441, 13.373], [7.699, 7.292, 15.463], [6.823, 8.455, 18.283], [5.32, 9.992, 16.409], [5.08, 1.0, 14.829], [6.72, 2.75, 12.433], [0.099, 10.431, 18.554], [10.297, 0.702, 16.502], [3.034, 2.227, 14.02], [8.148, 5.319, 15.971], [9.28, 10.244, 20.128], [6.821, 5.117, 18.049], [2.159, 3.255, 11.717], [3.523, 5.205, 15.183], [1.652, 5.492, 15.68], [8.894, 4.756, 13.954], [6.225, 1.723, 18.537], [1.975, 7.423, 15.991], [9.849, 1.949, 19.199], [5.529, 7.414, 10.784], [8.197, 0.451, 17.805]]}, "structure_after_r2SCAN": {"cell_angstrom": [10.5, 10.5, 29.0], "elements": "O O O O O Si Si Si Si O Si Si O O O O O O O O Si Si O O Si Si O O O O Si O O Si Si O O Si O O Si Si Si Si O Si O O O O O O Si Si O O O Si O O O O O Si O O O O O Si O O Hf O Hf Hf Hf Hf O O O O O O O O O O O Hf O O O O O O O O O O O O O O Hf Hf Hf O O O O O Hf Hf Hf O O O O O Hf Hf Hf Hf Hf Hf O Hf O Hf Hf O O O O O Hf Hf O O Hf O O O O Zr Zr Ce O O O Ce O Zr O O Ce O O O O Zr O O O O Ce O", "tags": "011010011110010011100101011000111100001111111011100001110000000000111001221111211121211221222121121212211212212121211212122122221122111121222112111111111111111111111111", "positions_angstrom": [[1.5, 6.109, 8.422], [0.482, 1.355, 11.462], [9.85, 9.505, 11.699], [9.453, 1.032, 5.095], [7.628, 8.149, 10.978], [4.208, 8.184, 6.1], [9.647, 2.476, 5.89], [10.009, 5.664, 12.912], [8.5, 2.057, 16.417], [4.35, 9.39, 10.783], [6.939, 4.367, 9.326], [3.072, 6.487, 8.288], [7.533, 4.379, 7.791], [10.002, 4.512, 11.736], [8.498, 3.562, 5.476], [2.8, 2.696, 7.414], [2.316, 1.536, 9.719], [0.296, 3.21, 9.637], [5.129, 7.194, 13.394], [9.347, 2.106, 7.453], [7.524, 4.675, 6.204], [9.682, 4.235, 10.154], [7.769, 8.031, 7.533], [4.21, 2.322, 11.825], [6.704, 9.218, 7.563], [0.045, 6.739, 8.736], [2.546, 11.124, 15.374], [3.265, 4.152, 5.329], [8.193, 6.123, 5.82], [9.105, 8.671, 5.293], [1.321, 2.42, 10.602], [4.21, 4.814, 12.755], [9.268, 0.52, 9.579], [5.699, 2.392, 11.136], [9.963, 10.041, 5.606], [0.976, 9.902, 5.087], [5.645, 8.907, 6.378], [2.952, 1.328, 8.278], [6.045, 0.91, 10.596], [1.017, 4.096, 16.127], [4.691, 5.73, 14.062], [9.228, 8.125, 11.13], [9.641, 0.486, 11.154], [3.29, 3.484, 12.516], [9.632, 5.507, 9.216], [2.338, 2.895, 5.857], [8.455, 1.15, 11.99], [3.748, 6.696, 9.75], [6.539, 5.841, 9.797], [3.351, 7.867, 7.453], [0.69, 3.065, 5.725], [9.98, 10.101, 7.228], [4.397, 5.188, 5.968], [5.105, 10.38, 9.772], [5.944, 9.18, 8.988], [4.44, 3.083, 16.265], [5.934, 4.643, 5.765], [2.359, 10.478, 5.702], [3.961, 5.355, 7.536], [3.424, 9.337, 5.28], [2.252, 0.192, 7.334], [2.692, 1.472, 5.107], [4.458, 0.77, 8.542], [8.807, 7.499, 6.426], [10.143, 7.243, 7.29], [4.354, 6.725, 5.353], [10.212, 7.869, 9.831], [8.177, 3.669, 10.185], [5.736, 3.368, 9.823], [9.003, 0.622, 8.01], [7.481, 0.161, 7.58], [5.465, 10.426, 13.675], [3.658, 5.802, 23.286], [4.808, 4.051, 23.711], [7.958, 9.313, 19.571], [5.147, 7.588, 18.248], [2.913, 9.469, 16.362], [0.122, 4.03, 17.973], [10.058, 4.061, 23.715], [9.396, 5.483, 18.703], [1.214, 7.65, 19.93], [9.91, 6.667, 16.415], [2.366, 4.059, 23.662], [9.608, 7.043, 12.263], [5.128, 5.802, 21.897], [9.494, 9.246, 18.124], [3.726, 7.563, 19.772], [5.127, 9.304, 21.895], [10.054, 11.06, 23.71], [5.11, 4.156, 17.715], [7.612, 11.058, 23.66], [7.654, 9.308, 21.703], [5.129, 2.305, 21.892], [4.6, 8.096, 16.138], [2.363, 11.056, 23.658], [5.979, 5.186, 14.921], [0.867, 5.763, 13.73], [2.407, 2.311, 21.702], [3.775, 3.905, 19.273], [2.405, 9.309, 21.698], [6.51, 10.975, 20.037], [4.805, 11.054, 23.707], [4.802, 7.552, 23.71], [7.532, 1.977, 15.117], [5.47, 10.948, 18.187], [0.993, 11.06, 22.184], [2.513, 2.337, 19.602], [7.656, 5.806, 21.705], [10.054, 7.557, 23.711], [1.255, 11.068, 20.07], [7.611, 7.561, 23.661], [3.799, 0.825, 19.413], [6.246, 4.055, 22.185], [7.715, 2.185, 19.572], [0.996, 4.061, 22.187], [-0.054, 2.425, 13.955], [1.535, 9.687, 17.906], [7.658, 2.31, 21.704], [6.865, 4.078, 20.055], [7.615, 4.058, 23.662], [2.675, 5.799, 19.476], [3.655, 9.304, 23.283], [8.906, 9.307, 23.288], [7.675, 5.881, 19.627], [6.242, 7.554, 22.186], [8.909, 5.807, 23.289], [2.361, 7.559, 23.654], [3.661, 2.304, 23.286], [4.027, 9.333, 18.154], [-0.173, 7.388, 18.365], [6.244, 11.056, 22.185], [-0.123, 9.309, 21.898], [6.384, 7.465, 20.008], [1.276, 4.135, 19.946], [8.925, 7.547, 19.849], [4.027, 5.916, 17.903], [8.909, 2.31, 23.29], [2.6, 9.39, 19.609], [-0.121, 2.313, 21.899], [2.406, 5.804, 21.7], [0.991, 7.558, 22.182], [8.744, 3.666, 16.733], [1.437, 2.233, 17.931], [-0.123, 5.808, 21.896], [1.378, 5.93, 17.929], [5.776, 8.706, 14.685], [1.319, 2.267, 15.28], [8.523, 2.827, 13.176], [7.444, 7.878, 15.208], [6.565, 9.181, 18.096], [5.093, 10.706, 16.222], [4.975, 1.686, 14.636], [6.483, 2.897, 12.471], [-0.161, 11.137, 18.392], [10.04, 1.419, 16.38], [2.864, 2.871, 13.949], [7.974, 5.906, 15.772], [9.027, 10.97, 19.97], [6.596, 5.853, 17.826], [2.054, 3.57, 11.486], [3.407, 5.782, 15.028], [1.543, 6.104, 15.563], [8.812, 5.102, 13.875], [5.984, 2.444, 18.351], [1.791, 8.067, 15.7], [9.594, 2.662, 19.031], [5.479, 7.456, 10.763], [7.94, 1.146, 17.671]]}, "run_times": ["melt and quench of 2 cells with the learned potential PET-MAD, 64 runs (168 atoms): 3,961 to 6,236 s each on 4 vCPUs (AMD EPYC, Intel Xeon).", "r²SCAN relaxation, 126 runs (168 atoms): 419 to 7,261 s each on 16 vCPUs (AMD EPYC, Intel Xeon).", "HSE06 single point, 4 runs (168 atoms): 572 to 2,660 s each on 16 vCPUs (AMD EPYC, Intel Xeon).", "r²SCAN relaxation, with no result as it passed its time limit: 21,604 s on 16 vCPUs (AMD EPYC)."]}